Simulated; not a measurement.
{"formula": "ZrNb3(PO4)6", "space_group": "R3", "property": "refractive index and optical absorption", "method": {"name": "r²SCAN by independent particles, moved to HSE06's gap, without excitons, local fields, phonons or spin–orbit coupling", "program": "dft"}, "notes": ["Optical spectrum by independent particles, in the DFT code with r²SCAN, without excitons, local fields, phonons or spin–orbit coupling. Every transition is moved up by 0.79 eV, which makes the least direct gap 0.93 eV, as in HSE06. That is also its band gap.", "Coordinates of k are in the reciprocal axes of the conventional cell.", "The remaining notes are on the crystal's structure and ground state.", "r²SCAN can choose the wrong magnetic order, or give one to a crystal that really has none."], "caution": "Some of these results are doubtful; see the notes after them.", "structure": {"cell": {"a": 8.784, "c": 22.283}, "sites": [["Zr", "3a", 0, 0, 0.0003], ["Nb", "3a", 0, 0, 0.2186], ["Nb", "3a", 0, 0, 0.502], ["Nb", "3a", 0, 0, 0.7189], ["P", "9b", 0.0492, 0.3834, 0.7769], ["P", "9b", 0.0566, 0.6747, 0.2776], ["O", "9b", 0.0066, 0.8222, 0.5547], ["O", "9b", 0.0257, 0.8314, 0.2683], ["O", "9b", 0.0431, 0.2083, 0.056], ["O", "9b", 0.042, 0.2075, 0.7691], ["O", "9b", 0.154, 0.4728, 0.1207], ["O", "9b", 0.1596, 0.7072, 0.6172], ["O", "9b", 0.1606, 0.4748, 0.833], ["O", "9b", 0.1706, 0.7117, 0.3332]], "relaxed_in": "r²SCAN", "starting_structure": "a guess, made by putting other elements into another crystal's structure, and relaxing or resizing it with learned potentials"}, "values": {"refractive_index_at_589_nm": null, "onset_of_direct_absorption_at_1_per_μm_eV": null}, "ground_state": {"method": "r²SCAN", "program": "dft", "energy_above_hull_meV_per_atom": 0, "magnetic_order": "ferromagnetic"}, "notes_on_the_results": {"notes": ["The unshifted direct gap is under 0.15 eV. The dipoles grow as one over that gap, and a shift doesn't shrink them, so the absorption near the edge can be far too high. So none of the figures in these notes is given as a value.", "The transition across r²SCAN's least direct gap, at a point near k = (0.29, −0.16, 0.07), is weak: its Kane energy 2|p|²/m is 0.03 eV, as a mean over polarisations. No transition at that point up to 3.0 eV higher has a mean Kane energy of 1 eV. But absorption is strong just above that gap, from transitions at other k-points, so this one doesn't describe the edge, which is given no Kane energy.", "Averaged over polarisations, absorption reaches 1 per μm (10⁴ cm⁻¹) at 0.93 eV, which is at the band gap of 0.93 eV, and 10 per μm at 0.94 eV. At 589 nm (2.10 eV) there is none.", "Up to 8 eV, the mean ε₂ has peaks of 7.5 at 1.0 eV, 3.8 at 5.4 eV and 2.5 at 6.9 eV.", "With the ions held, the mean permittivity is 4.87 in the static limit, for a long-wave index of 2.21 and a birefringence of 0.356. At 589 nm the mean refractive index is 1.60 (1.70 across c and 1.39 along c), with a birefringence of 0.311. That photon's energy lies above the direct gap, so the index there is the real part of a complex one, and can change fast with the wavelength. The mean index rises by 0.2206 from 656 to 486 nm, for an Abbe number of 2.7, which doesn't count, since the crystal absorbs at or near those wavelengths.", "Sunlight (AM1.5G) offers 51.8 mA/cm² above the band gap of 0.93 eV, of which a film 500 nm thick on a mirror, with no reflection at its front, absorbs 28.5. With only the radiative loss of a perfect absorber with that gap, the film's efficiency would be 16.5%.", "The shift exceeds the gap that it corrects, so the strength of the absorption near the edge is uncertain. In a magnet one shift for all transitions is crude, and those within an ion's own shell, which colour many such crystals, are missing.", "HSE06 can hold up moments and open a false gap in a compound of a 4d or 5d metal that is really a metal, as many ruthenates and molybdates are.", "The remaining notes are on the crystal's structure and ground state.", "Without a U, the gap in r²SCAN of a compound with moments on an open d shell can be several times too narrow."], "on_the_method": {"known_error": "Our tests don't cover a spectrum that fails its checks."}}, "run_times": {"this_property": ["HSE06 single point with band energies, 3 runs (34 atoms, 16 k-points, spin-polarised): from 2.6 min (bands at 5 k-points) to 6.8 min (bands at 19 k-points) on 16 vCPUs (AMD EPYC), summing to 15 min.", "PBEsol+U single point, 2 runs (34 atoms, 9 k-points, spin-polarised): 25 s each on 4 vCPUs (AMD EPYC).", "PBEsol+U search for the lowest filling of the orbitals (34 atoms, 9 k-points, spin-polarised, light settings): 3.9 min on 4 vCPUs (AMD EPYC).", "HSE06 single point with band energies (34 atoms, 16 k-points, bands at 5 k-points, spin-polarised): 5.8 min on 16 vCPUs (AMD EPYC).", "r²SCAN single point with independent-particle optics, 2 runs (34 atoms, 98 k-points, spin-polarised): 95 s (1 k-point for the optics, 60 empty bands) and 19 min (125 empty bands) on 16 vCPUs (AMD EPYC).", "Together these used 11 vCPU-hours."]}}